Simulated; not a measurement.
{"formula": "V3Ga", "space_group": "Pm-3n", "property": "sound speeds, the Debye temperature, and rough estimates of the thermal conductivity", "method": {"name": "Christoffel's equation for sound, starting from the crystal as relaxed in vdW-DF2", "program": "VASP 6.6.1", "run_in": "vdW-DF2", "by_quantity": ["Debye temperature, longitudinal speed of sound, transverse speed of sound: vdW-DF2, from the elastic constants"], "in_general": "The elastic constants, from strained cells in the ground state's own method, give the speeds and the Debye temperature. Cahill's model gives the conductivity of a glass, and Slack's formula a rough one for the crystal, with no scattering calculated and the anharmonicity guessed from Poisson's ratio. In our test on 51 measured crystals, with r²SCAN's elastic constants, Slack's was typically off by a factor of 2.6, either way. The ground state's own program gives the stresses. Our own scripts fit the elastic constants to them, and apply the published formulas."}, "values": {"longitudinal_sound_speed_of_a_polycrystal_in_km/s": 4.99, "shear_sound_speed_of_a_polycrystal_in_km/s": 1.0, "Debye_mean_of_the_sound_speeds_in_km/s": 0.89, "highest_sound_speed_in_any_direction_in_km/s": 5.35, "lowest_sound_speed_in_any_direction_in_km/s": 0.46, "acoustic_impedance_of_a_polycrystal_in_MRayl": 32.0, "Debye_temperature_from_the_elastic_constants_in_K": 109, "least_lattice_thermal_conductivity_at_300_K_by_Cahill's_model_in_W/(m_K)": 0.58, "lattice_thermal_conductivity_at_300_K_by_Slack's_formula_in_W/(m_K)": null}, "structure": {"cell": {"a": 4.866}, "sites": [["V", "6c", 0.25, 0, 0.5], ["Ga", "2a", 0, 0, 0]], "relaxed_in": "vdW-DF2", "starting_structure": "a calculated one from the Materials Project"}, "notes_on_the_results": {"notes": ["Sound, from the elastic constants by VASP's vdW-DF2: in a polycrystal 4.99 km/s lengthwise and 1.00 in shear, from a bulk modulus of 151 GPa, a shear modulus of 6.4 GPa and a density of 6.42 g/cm³. Its acoustic impedance is 32.0 MRayl.", "The three waves' speeds in km/s are 5.35, 0.46 and 0.46 along a. Over all directions they range from 0.46 to 5.35.", "Debye temperature: 109 K, from a mean speed of 0.89 km/s, which is over the single crystal's directions and weights the slowest waves most.", "Cahill's model gives 0.58 W/(m K) at 300 K for the conductivity that its lattice would have as a glass, which is roughly the least that it could have.", "In vdW-DF2 it is a metal, whose electrons carry and scatter heat, so Slack's estimate is left out."]}, "run_times": {"this_calculation": ["The learned potential PET-OMat, finite-difference Hessian to precondition DFT's relaxation, 2 runs (8 atoms): 8 s each on 4 vCPUs (Intel Xeon).", "VASP, vdW-DF2 relaxation in a fixed cell for the elastic constants, 2 runs (8 atoms, 14×14×14 k-mesh, 5 steps): 33 to 42 min each on 16 vCPUs (AMD EPYC).", "Together these used 20 vCPU-hours."]}}